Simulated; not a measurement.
{"formula": "Sc2O3", "space_group": "Pna2_1", "property": "electric field gradients and quadrupole couplings", "method": {"name": "r²SCAN", "program": "dft", "known_error": "In our tests on 74 crystals, 83 quadrupole couplings of various elements lay typically 10% from the measured ones, and within 25% four times in five, though small ones can be far off."}, "notes": ["The gradients are for atoms at rest. Vzz is the tensor's principal value of largest size. A coupling is the size of eQVzz/h, for the isotope's tabulated quadrupole moment Q (Stone, IAEA, INDC(NDS)-0833, 2021). A site's number counts its element's sites in the structure's order.", "The remaining notes are on the crystal's structure and ground state.", "The gap in r²SCAN is typically 20 to 30% too narrow, by our tests."], "caution": "Some of these results are doubtful; see the notes after them.", "values": {"sites": {"Sc1": {"Vzz_1e21_V_per_m2": 2.37, "asymmetry": 0.82, "Vzz_axis": "at 38° to its shortest bond (to O)", "isotope": "45Sc", "quadrupole_coupling_size_MHz": 12.6, "highest_NQR_line_MHz": 2.51}, "Sc2": {"Vzz_1e21_V_per_m2": 2.8, "asymmetry": 0.82, "Vzz_axis": "at 81° to its shortest bond (to O)", "isotope": "45Sc", "quadrupole_coupling_size_MHz": 14.9, "highest_NQR_line_MHz": 2.96}, "Sc3": {"Vzz_1e21_V_per_m2": -2.29, "asymmetry": 0.98, "isotope": "45Sc", "quadrupole_coupling_size_MHz": 12.2, "highest_NQR_line_MHz": 2.34}, "Sc4": {"Vzz_1e21_V_per_m2": -3.83, "asymmetry": 0.52, "Vzz_axis": "at 83° to its shortest bond (to O)", "isotope": "45Sc", "quadrupole_coupling_size_MHz": 20.4, "highest_NQR_line_MHz": 4.24}, "O1": {"Vzz_1e21_V_per_m2": -1.35, "asymmetry": 0.67, "isotope": "17O", "quadrupole_coupling_size_MHz": 0.835, "highest_NQR_line_MHz": 0.233}, "O2": {"Vzz_1e21_V_per_m2": 0.67, "asymmetry": 0.1, "isotope": "17O", "quadrupole_coupling_size_MHz": 0.413, "highest_NQR_line_MHz": 0.124}, "O3": {"Vzz_1e21_V_per_m2": -1.05, "asymmetry": 0.86, "isotope": "17O", "quadrupole_coupling_size_MHz": 0.648, "highest_NQR_line_MHz": 0.175}, "O4": {"Vzz_1e21_V_per_m2": 0.69, "asymmetry": 0.88, "isotope": "17O", "quadrupole_coupling_size_MHz": 0.426, "highest_NQR_line_MHz": 0.115}, "O5": {"Vzz_1e21_V_per_m2": -0.98, "asymmetry": 0.57, "isotope": "17O", "quadrupole_coupling_size_MHz": 0.607, "highest_NQR_line_MHz": 0.173}, "O6": {"Vzz_1e21_V_per_m2": 0.36, "asymmetry": 0.63, "isotope": "17O", "quadrupole_coupling_size_MHz": 0.223, "highest_NQR_line_MHz": 0.063}}}, "structure": {"cell": {"a": 5.404, "b": 9.173, "c": 9.941}, "sites": [["Sc", "4a", 0.182, 0.0335, 0], ["Sc", "4a", 0.1862, 0.6608, 0.008], ["Sc", "4a", 0.1921, 0.3461, 0.7824], ["Sc", "4a", 0.1991, 0.3581, 0.201], ["O", "4a", 0.0128, 0.8281, 0.128], ["O", "4a", 0.0199, 0.4832, 0.632], ["O", "4a", 0.0442, 0.1754, 0.1428], ["O", "4a", 0.1518, 0.6658, 0.3685], ["O", "4a", 0.1546, 0.9919, 0.4095], ["O", "4a", 0.1576, 0.3394, 0.4005]], "relaxed_in": "r²SCAN", "starting_structure": "a calculated one from the Alexandria database"}, "ground_state": {"method": "r²SCAN", "program": "dft", "energy_above_hull_meV_per_atom": 95, "magnetic_order": "none"}, "notes_on_the_results": {"notes": ["Where the asymmetry is near 1, Vzz's sign and axis say little.", "The remaining notes are on the crystal's structure and ground state.", "The crystal lies 95 meV per atom above another structure of this formula, a measured one (COD 4501808) in space group Ia-3."]}, "run_times": {"this_property": ["r²SCAN single point with electric field gradients (40 atoms, 90 k-points): 20 s on 16 vCPUs (AMD EPYC)."]}}